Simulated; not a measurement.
{"formula": "Y2Ir3PtGe4", "space_group": "P-4m2", "property": "Bader charges", "method": {"name": "r²SCAN, with Bader's analysis of the density", "program": "our DFT code", "known_error": "In our tests on over 100 crystals, our DFT code's and VASP's mean charges of an element differed by 0.01 e in the median, and by about 0.3 e at most, in perchlorates, where our DFT code's match a calculation with all the electrons."}, "notes": ["Sites are numbered by element in the order of the structure's list, and are given only where an element's atoms differ by 0.05 e or more.", "A Bader charge is not an oxidation state: in a salt it's usually smaller, and in an alloy it also counts how the atoms share the space.", "Our own script averages the atoms' charges, and gives any maximum of the density on a bond between two like atoms of a non-metal or metalloid to those atoms.", "Electrons between the atoms, as in an electride, count as an atom's unless the density has a maximum there.", "The values leave out spin–orbit coupling."], "structure": {"cell": {"a": 4.169, "c": 10.26}, "sites": [["Y", "2g", 0, 0.5, 0.2579], ["Ir", "1a", 0, 0, 0], ["Ir", "2g", 0, 0.5, 0.6291], ["Pt", "1b", 0.5, 0.5, 0], ["Ge", "1c", 0.5, 0.5, 0.5], ["Ge", "1d", 0, 0, 0.5], ["Ge", "2g", 0, 0.5, 0.8619]], "relaxed_in": "r²SCAN", "starting_structure": "a calculated one from the Alexandria database"}, "values": {"mean_charges_e": {"Y": 1.82, "Ir": -1.3, "Pt": -0.89, "Ge": 0.29}, "charges_of_unlike_sites_e": {"Ir1": -0.86, "Ir2": -1.52, "Ge1": 0.32, "Ge2": 0.32, "Ge3": 0.26}, "mean_basin_volumes_Å3": {"Y": 15.1, "Ir": 22.8, "Pt": 21.3, "Ge": 14.6}}, "ground_state": {"method": "r²SCAN", "program": "our DFT code", "energy_above_hull_meV_per_atom": 34, "magnetic_order": "none"}, "run_times": {"this_property": ["Our DFT code, r²SCAN single point with Bader charges (10 atoms, 486 k-points): 45 s on 4 vCPUs (AMD EPYC)."]}}